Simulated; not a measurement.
{"formula": "Sc4Rh3Al16", "space_group": "P4/mmm", "property": "relaxed structure and formation energy", "method": {"name": "r²SCAN", "program": "dft", "known_error": "On alloys and other crystals with few anions or none in our tests, it missed measured formation enthalpies by 0.05 eV per atom and volumes by 1.5% on average. Its competing phases and elements may have used any of our builds. Put on one zero, their energies agreed within 0.13 meV per atom in nine of ten, but about one magnetic run in fifty ended in another state."}, "notes": ["A learned potential took the relaxation's first steps, and DFT finished it. No distortion of lower symmetry was looked for, except any that an order of spins or orbitals brings, so the crystal may be unstable against one.", "The hull is built from a list of measured and predicted phases of these elements, in the same method. Most of those were relaxed by a learned potential and then loosely by DFT, which in a few left the potential's cell as it was.", "In our tests the cohesive energies of 22 transition metals missed by 0.4 eV per atom on average, and a compound carries its elements' errors in proportion.", "The states at the Fermi level are averaged over about 0.1 eV.", "A label such as Rh1 counts that element's sites, in the structure's order.", "The formation energy is relative to hcp Sc (ferromagnetic in r²SCAN, unlike the real metal; the moments lower that metal by about 40 meV per Sc atom), fcc Rh and fcc Al.", "Our list of phases has no other structure of this formula, so none was compared."], "structure": {"cell": {"a": 5.984, "c": 10.941}, "sites": [["Sc", "4i", 0, 0.5, 0.1893], ["Rh", "1a", 0, 0, 0], ["Rh", "2e", 0, 0.5, 0.5], ["Al", "2g", 0, 0, 0.2181], ["Al", "2h", 0.5, 0.5, 0.1943], ["Al", "4j", 0.2816, 0.2816, 0], ["Al", "8r", 0.2505, 0.2505, 0.3767]], "relaxed_in": "r²SCAN", "before_relaxation": {"source": "a calculated one from the Alexandria database", "space_group": "P4/mmm", "cell": {"a": 6.015, "c": 10.988}, "sites": [["Sc", "4i", 0, 0.5, 0.1891], ["Rh", "1a", 0, 0, 0], ["Rh", "2e", 0, 0.5, 0.5], ["Al", "2g", 0, 0, 0.219], ["Al", "2h", 0.5, 0.5, 0.1947], ["Al", "4j", 0.282, 0.282, 0], ["Al", "8r", 0.2506, 0.2506, 0.3762]]}}, "values": {"formation_energy_eV_per_atom": -0.652, "energy_above_hull_meV_per_atom": 40, "cohesive_energy_eV_per_atom": 4.56, "band_gap_eV": 0.0, "states_at_fermi_level_per_eV_per_atom": 0.27, "unenhanced_sommerfeld_coefficient_mJ_per_K2_per_mol_of_atoms": 0.63, "density_g_per_cm3": 3.9, "volume_Å3_per_atom": 17.03, "magnetic_order": "none", "dimensions_of_bonding": 3, "is_polar": false, "nearest_neighbours_Å": {"Rh–Al": 2.38, "Al–Al": 2.61, "Sc–Al": 2.95}, "neighbours": {"Sc": "12 Al at 2.95 to 3.01 Å and 1 Rh at 3.40 Å", "Rh1": "6 Al (4 at 2.38 and 2 at 2.39 Å) [octahedron]", "Rh2": "8 Al at 2.51 Å and 2 Sc at 3.40 Å", "Al1 and Al3": "1 Rh at 2.38 to 2.39 Å, 4 Al at 2.61 to 2.82 Å and 4 Sc at 2.97 to 3.01 Å", "Al2": "8 Al (4 at 2.82 and 4 at 2.91 Å) and 4 Sc at 2.99 Å [cuboctahedron]", "Al4": "2 Rh at 2.51 Å, 7 Al at 2.70 to 3.00 Å and 2 Sc at 2.95 Å"}, "lowest_mixture_of_other_formulas": [{"formula": "Sc2Rh3Al9", "space_group": "C2/c", "share_of_atoms": 0.406, "formation_energy_eV_per_atom": -0.859, "structure_is_from": "Alexandria"}, {"formula": "ScRhAl5", "space_group": "P4/mmm", "share_of_atoms": 0.304, "formation_energy_eV_per_atom": -0.671, "structure_is_from": "OQMD"}, {"formula": "ScAl3", "space_group": "Pm-3m", "share_of_atoms": 0.29, "formation_energy_eV_per_atom": -0.481, "structure_is_from": "the Materials Project"}], "energy_above_that_mixture_meV_per_atom": 40}, "notes_on_the_results": {"notes": ["No lower state came from starting with parallel or opposed spins."]}, "run_times": {"relaxation_and_ground_state": ["The learned potential PET-MAD, first guess at the structure, which DFT may not use (23 atoms): 14 s on 4 vCPUs (AMD EPYC).", "r²SCAN single point, 3 runs (23 atoms): from 12 s (100 k-points, light settings) to 18 s (36 k-points, spin-polarised) on 4 vCPUs (AMD EPYC), summing to 43 s.", "r²SCAN single point, 9 runs: from 7 s (23 atoms, 100 k-points, spin-polarised, light settings) to 24 s (46 atoms, 54 k-points, spin-polarised, light settings) on 16 vCPUs (AMD EPYC), summing to 1.9 min.", "r²SCAN relaxation (23 atoms, 100 k-points, 5 steps): 11 s on 16 vCPUs (AMD EPYC).", "r²SCAN single point with band energies (23 atoms, 128 k-points, bands at 65 k-points): 12 s on 16 vCPUs (AMD EPYC).", "Together these used 41 vCPU-minutes."]}}